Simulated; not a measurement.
{"formula": "La8AgSn2", "space_group": "C2/m", "property": "Bader charges", "method": {"name": "r²SCAN, with Bader's analysis of the density", "program": "our DFT code", "known_error": "In our tests on over 100 crystals, our DFT code's and VASP's mean charges of an element differed by 0.01 e in the median, and by about 0.3 e at most, in perchlorates, where our DFT code's match a calculation with all the electrons."}, "notes": ["Sites are numbered by element in the order of the structure's list, and are given only where an element's atoms differ by 0.05 e or more.", "A Bader charge is not an oxidation state: in a salt it's usually smaller, and in an alloy it also counts how the atoms share the space.", "Our own script averages the atoms' charges, and gives any maximum of the density on a bond between two like atoms of a non-metal or metalloid to those atoms.", "Electrons between the atoms, as in an electride, count as an atom's unless the density has a maximum there.", "The values leave out spin–orbit coupling."], "structure": {"cell": {"a": 20.297, "b": 5.347, "c": 7.064, "beta": 106.61}, "sites": [["La", "4i", 0.0909, 0, 0.4692], ["La", "4i", 0.1552, 0, 0.9909], ["La", "4i", 0.2845, 0, 0.6934], ["La", "4i", 0.4866, 0, 0.2175], ["Ag", "2a", 0, 0, 0], ["Sn", "4i", 0.3235, 0, 0.2629]], "relaxed_in": "r²SCAN", "starting_structure": "a calculated one from the Alexandria database"}, "values": {"mean_charges_e": {"La": 0.71, "Ag": -1.88, "Sn": -1.91}, "charges_of_unlike_sites_e": {"La1": 0.62, "La2": 0.8, "La3": 0.77, "La4": 0.66}, "mean_basin_volumes_Å3": {"La": 31.1, "Ag": 35.6, "Sn": 41.4}}, "ground_state": {"method": "r²SCAN", "program": "our DFT code", "energy_above_hull_meV_per_atom": 42, "magnetic_order": "none"}, "run_times": {"this_property": ["Our DFT code, r²SCAN single point with Bader charges (11 atoms, 243 k-points): 22 s on 16 vCPUs (AMD EPYC)."]}}